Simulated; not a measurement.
{"formula": "CaTi4(PO4)6", "space_group": "R-3", "property": "spin–orbit splittings at the band edges", "method": {"name": "r²SCAN with spin–orbit coupling", "program": "dft", "known_error": "In our tests on 11 semiconductors with no atom heavier than tellurium, r²SCAN's split-off energies were typically 5% under the measured ones (in Carrier and Wei, arXiv:cond-mat/0403409), while its gaps are usually too narrow, and its spin splittings have had only one test against measurement (Sakano et al., arXiv:1205.3005)."}, "notes": ["The bands, and so the gap, were made self-consistent with spin–orbit coupling, with no atom moved.", "The crystal has an inversion, which with time reversal keeps every level twofold, so no band's spins are split.", "Coordinates of k are in the reciprocal axes of the conventional cell.", "The remaining notes are on the crystal's structure and ground state.", "In a wide-gap oxide of Ti, V, Nb, Ta, Mo or W, the gap in r²SCAN is typically 0 to 15% below the measured edge of absorption, by our tests."], "values": {"r²SCAN_gap_without_the_coupling_eV": 3.34, "r²SCAN_gap_with_the_coupling_eV": 3.34, "valence_top_at": "near k = (0.06, 0.37, 0.69)", "conduction_bottom_at": "near k = (0.06, 0.42, 1.08)", "valence_spin_splitting_meV": 0, "valence_spin_splitting_coefficient_α_eV_Å": 0, "conduction_spin_splitting_meV": 0, "conduction_spin_splitting_coefficient_α_eV_Å": 0}, "structure": {"cell": {"a": 8.403, "c": 22.039}, "sites": [["Ca", "3a", 0, 0, 0], ["Ti", "6c", 0, 0, 0.1479], ["Ti", "6c", 0, 0, 0.3583], ["P", "18f", 0.0055, 0.2873, 0.7477], ["O", "18f", 0.0015, 0.812, 0.1929], ["O", "18f", -0.0088, 0.8171, 0.9135], ["O", "18f", 0.0665, 0.2134, 0.6949], ["O", "18f", 0.0671, 0.2164, 0.4047]], "relaxed_in": "r²SCAN", "starting_structure": "a calculated one from the Materials Project"}, "ground_state": {"method": "r²SCAN", "program": "dft", "energy_above_hull_meV_per_atom": 0, "magnetic_order": "none"}, "notes_on_the_results": {"notes": ["Without the coupling, neither edge is a threefold level that lies clear of the other bands, so no split-off energy is given."]}, "run_times": {"this_property": ["r²SCAN+SOC single point with band energies (35 atoms, 25 k-points, with a search for the band edges over many further k-points): 18 min on 16 vCPUs (AMD EPYC)."]}}